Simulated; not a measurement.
{"formula": "CaMn2O4", "space_group": "Pbcm", "property": "band gap", "method": {"name": "HSE06, without phonons or spin–orbit coupling", "program": "dft", "known_error": "In our tests on 44 magnetic insulators of 3d metals, HSE06 missed the measured gap, mostly an edge of absorption, by 0.7 eV on average, and was usually too wide."}, "notes": ["Whether the gap is direct is judged in the zone of the magnetic cell, which is twice as large as the crystal's primitive cell and folds its bands.", "Excitations within a partly filled d shell can absorb light far below this gap.", "The remaining notes are on the crystal's structure and ground state.", "r²SCAN+U can choose the wrong magnetic order, or give one to a crystal that really has none."], "structure": {"cell": {"a": 3.162, "b": 9.994, "c": 9.696}, "sites": [["Ca", "4d", 0.1815, 0.1478, 0.25], ["Mn", "8e", 0.2984, 0.6126, 0.5684], ["O", "4c", 0.093, 0.25, 0], ["O", "4d", 0.3099, 0.8152, 0.25], ["O", "8e", 0.3015, 0.5275, 0.1079]], "relaxed_in": "r²SCAN+U (U = 1.7 eV on Mn)", "starting_structure": "a measured one from the Crystallography Open Database"}, "values": {"band_gap_eV": 3.65, "gap_type": "direct", "least_direct_gap_eV": 3.65, "sizes_of_the_largest_moments_within_atomic_spheres_μB": {"Mn": 3.29}}, "measured": ["Measured: ordered moment 3.6 μB (orthorhombic, for Mn, 4.2 K)."], "ground_state": {"method": "r²SCAN+U", "program": "dft", "energy_above_hull_meV_per_atom": 0, "band_gap_eV": 2.26, "magnetic_order": "antiferromagnetic"}, "run_times": {"this_property": ["HSE06 single point (56 atoms, 16 k-points, spin-polarised): 57 s on 32 vCPUs (AMD EPYC)."]}}